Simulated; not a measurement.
{"formula": "Cu2Si", "space_group": "Immm", "property": "surface energy and work function", "of": {"face": "(0 1 1)", "termination": "Cu, with Si at 1.06 Å beneath it as cut"}, "method": {"name": "r²SCAN on a slab", "program": "dft", "known_error": "In our r²SCAN tests, work functions were 0.2 eV too low on average and up to 0.7 (37 faces of 16 crystals), and five elements' mean surface energies within 21% of measurement; compounds' are untested."}, "notes": ["The surface stress is rough: in our test on one face of a metal, it went from 0.8 to 1.9 N/m with the mesh and the thickness.", "The slab is bare and stoichiometric. A learned potential (PET-OMat) chose its cut and starting positions, from which r²SCAN relaxed it. A reconstruction may have been missed, and no other thickness was tried."], "structure": {"cell": {"a": 2.734, "b": 3.537, "c": 7.402}, "sites": [["Cu", "4i", 0, 0, 0.3329], ["Si", "2a", 0, 0, 0]], "relaxed_in": "r²SCAN", "starting_structure": "a calculated one from the Alexandria database", "slab": {"atoms": 15, "thickness_A": 16.0, "surface_cell": {"a": 2.73, "b": 4.32, "gamma": 71.6}}}, "values": {"surface_energy_J_per_m2": 1.29, "work_function_eV": 4.23, "tensile_surface_stress_averaged_over_directions_N_per_m": 0.2, "outer_atoms_move_out_from_slab_middle_A": {"Cu": -0.26}}, "ground_state": {"method": "r²SCAN", "program": "dft", "energy_above_hull_meV_per_atom": 101, "magnetic_order": "none"}, "notes_on_the_results": {"notes": ["The cut breaks 35.7 Cu–Si (2.55 Å) and 26.7 Cu–Cu (2.47 to 2.55 Å) bonds per nm², for the two new faces together."]}, "run_times": {"this_property": ["The learned potential PET-OMat, first guess at the structure, which DFT may not use (3 atoms): 9 s on 4 vCPUs (AMD EPYC).", "The learned potential PET-OMat, screening and relaxations of candidate slabs, 3 runs (at most 112 atoms): from 19 s (1 face) to 1.8 min (13 faces) on 16 vCPUs, summing to 2.8 min.", "r²SCAN relaxation in a fixed cell, 4 runs (cell with vacuum): from 16 s (15 atoms, 196 k-points, 4 steps) to 28 s (24 atoms, 84 k-points, 5 steps) on 16 vCPUs (AMD EPYC), summing to 92 s.", "r²SCAN single point, 5 runs: from 20 s (21 atoms, 169 k-points, cell with vacuum) to 38 s (6 atoms, 2,880 k-points) on 16 vCPUs, summing to 2.3 min.", "r²SCAN single point, 2 runs (3 atoms): 22 s (5,070 k-points) and 33 s (8,400 k-points) on 4 vCPUs (AMD EPYC).", "Together these used 1.8 vCPU-hours.", "These runs were for 4 cuts of its faces together."]}}